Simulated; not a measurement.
{"formula": "Pd8ZnAl2", "space_group": "C2/m", "property": "Bader charges", "method": {"name": "r²SCAN, with Bader's analysis of the density", "program": "our DFT code", "known_error": "In our tests on over 100 crystals, our DFT code's and VASP's mean charges of an element differed by 0.01 e in the median, and by about 0.3 e at most, in perchlorates, where our DFT code's match a calculation with all the electrons."}, "notes": ["Sites are numbered by element in the order of the structure's list, and are given only where an element's atoms differ by 0.05 e or more.", "A Bader charge is not an oxidation state: in a salt it's usually smaller, and in an alloy it also counts how the atoms share the space.", "Our own script averages the atoms' charges, and gives any maximum of the density on a bond between two like atoms of a non-metal or metalloid to those atoms.", "Electrons between the atoms, as in an electride, count as an atom's unless the density has a maximum there."], "structure": {"cell": {"a": 13.468, "b": 4.071, "c": 6.159, "beta": 108.66}, "sites": [["Pd", "4i", 0.1039, 0, 0.4656], ["Pd", "4i", 0.1753, 0, 0.9313], ["Pd", "4i", 0.3443, 0, 0.7803], ["Pd", "4i", 0.4598, 0, 0.2657], ["Zn", "2a", 0, 0, 0], ["Al", "4i", 0.2831, 0, 0.3421]], "relaxed_in": "r²SCAN", "starting_structure": "a calculated one from the Alexandria database"}, "values": {"mean_charges_e": {"Pd": -0.55, "Zn": 0.52, "Al": 1.95}, "charges_of_unlike_sites_e": {"Pd1": -0.61, "Pd2": -0.53, "Pd3": -0.71, "Pd4": -0.36}, "mean_basin_volumes_Å3": {"Pd": 17.1, "Zn": 11.7, "Al": 5.9}}, "ground_state": {"method": "r²SCAN", "program": "our DFT code", "energy_above_hull_meV_per_atom": 27, "magnetic_order": "none"}, "run_times": {"this_property": ["Our DFT code, r²SCAN single point with Bader charges (11 atoms, 576 k-points): 29 s on 16 vCPUs (Intel Xeon)."]}}